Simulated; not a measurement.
{"formula": "Ba3Sc4O9", "space_group": "R-3m", "property": "spin–orbit splittings at the band edges", "method": {"name": "r²SCAN with spin–orbit coupling", "program": "dft", "known_error": "In our tests on 11 semiconductors with no atom heavier than tellurium, r²SCAN's split-off energies were typically 5% under the measured ones (in Carrier and Wei, arXiv:cond-mat/0403409), while its gaps are usually too narrow, and its spin splittings have had only one test against measurement (Sakano et al., arXiv:1205.3005)."}, "notes": ["The bands, and so the gap, were made self-consistent with spin–orbit coupling, with no atom moved.", "The crystal has an inversion, which with time reversal keeps every level twofold, so no band's spins are split.", "Coordinates of k are in the reciprocal axes of the conventional cell.", "The remaining notes are on the crystal's structure and ground state.", "The gap in r²SCAN is typically 20 to 30% too narrow, by our tests."], "values": {"r²SCAN_gap_without_the_coupling_eV": 3.97, "r²SCAN_gap_with_the_coupling_eV": 3.97, "valence_top_at": "zone-boundary point k = (0, 0, 1.5)", "conduction_bottom_at": "zone-boundary point k = (0.5, 0, 0.5)", "valence_spin_splitting_meV": 0, "valence_spin_splitting_coefficient_α_eV_Å": 0, "conduction_spin_splitting_meV": 0, "conduction_spin_splitting_coefficient_α_eV_Å": 0}, "structure": {"cell": {"a": 5.789, "c": 23.818}, "sites": [["Ba", "3a", 0, 0, 0], ["Ba", "6c", 0, 0, 0.4211], ["Sc", "6c", 0, 0, 0.1578], ["Sc", "6c", 0, 0, 0.2821], ["O", "9e", 0.5, 0, 0], ["O", "18h", 0.1614, 0.8386, 0.7769]], "relaxed_in": "r²SCAN", "starting_structure": "a calculated one, made by putting other elements into a structure from the Materials Project or the Crystallography Open Database and relaxing it with the learned potential PET-OMat"}, "ground_state": {"method": "r²SCAN", "program": "dft", "energy_above_hull_meV_per_atom": 0, "magnetic_order": "none"}, "notes_on_the_results": {"notes": ["Without the coupling, neither edge is a threefold level that lies clear of the other bands, so no split-off energy is given."]}, "run_times": {"this_property": ["r²SCAN+SOC single point with band energies (16 atoms, 49 k-points, with a search for the band edges): 2.5 min on 16 vCPUs (Intel Xeon)."]}}